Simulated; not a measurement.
{"formula": "InP", "space_group": "F-43m", "property": "the elastic constants, and the bulk, shear and Young's moduli", "method": {"name": "small strains, starting from the crystal as relaxed in vdW-DF2", "program": "VASP 6.6.1", "run_in": "vdW-DF2", "as_run": ["VASP strained the relaxed crystal, in vdW-DF2."], "in_general": "The cell is strained slightly along each independent direction, its atoms are relaxed, and the elastic constants are read from the stresses, in the ground state's own method and magnetic order. The moduli are Hill's means for a dense polycrystal at 0 K. They say how a perfect crystal gives at first, and nothing of when it yields or breaks. Our DFT code, VASP or ABINIT gives the forces and stresses, and our own scripts fit the constants to them. Outside our DFT code they also relax the atoms, and they correct VASP's stress for its cutoff."}, "notes": ["VASP strained the relaxed crystal, in vdW-DF2."], "values": {"bulk_modulus_in_GPa": 47, "shear_modulus_in_GPa": 27, "Young's_modulus_in_GPa": 69}, "structure": {"cell": {"a": 6.108}, "sites": [["In", "4a", 0, 0, 0], ["P", "4c", 0.25, 0.25, 0.25]], "relaxed_in": "vdW-DF2", "starting_structure": "a measured one from the Crystallography Open Database"}, "notes_on_the_results": {"notes": ["Elastic constants in GPa (atoms relaxed under strains of about 2%): C₁₁ = 71.2, C₁₂ = 34.8, C₄₄ = 35.8.", "A polycrystal, by Hill's mean: bulk modulus 47.0 GPa, shear modulus 27.3 GPa, Young's modulus 68.6 GPa, Poisson's ratio 0.26."]}, "run_times": {"this_calculation": ["The learned potential PET-OMat, finite-difference Hessian to precondition DFT's relaxation, 2 runs (2 atoms): 8 to 9 s each on 4 vCPUs (AMD EPYC).", "VASP, vdW-DF2 relaxation in a fixed cell for the elastic constants, 2 runs (2 atoms, 19×19×19 k-mesh, 3 steps): 3.8 to 8.2 min each on 16 vCPUs.", "Together these used 3.2 vCPU-hours."]}}